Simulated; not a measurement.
{"formula": "Y4Ga6Al7", "space_group": "Im-3m", "property": "phonon-limited electrical resistivity", "method": {"name": "Harmonic phonons and their coupling to the electrons by linear response in r²SCAN, without spin–orbit coupling, and then the Boltzmann equation, whose result our own script scales to the converged plasma energy", "program": "dft", "known_error": "In our tests it gave 0.35 to 1.6 times the measured resistivities of 37 compounds, and typically 0.85 times."}, "notes": ["The mesh of phonons stands for a supercell 15 Å wide. The electrons' smearing of 0.4 eV, with which the phonons were calculated, can hide a weak charge-density wave. For the sums over the Fermi surface, the phonons and their coupling were interpolated onto a much denser mesh.", "The wire is a square one along an edge of the cubic cell, whose walls scatter every electron diffusely. Wires in other directions may differ: in our two tests on cubic metals, they gave up to 7% more in NiAl, and about twice as much in ReO₃.", "In our tests on 20 superconductors, λ in r²SCAN was typically 1.5 times the value inferred from experiment."], "caution": "Some of these results are doubtful; see the notes after them.", "structure": {"cell": {"a": 8.647}, "sites": [["Y", "8c", 0.25, 0.25, 0.25], ["Ga", "12e", 0.31, 0, 0], ["Al", "2a", 0, 0, 0], ["Al", "12d", 0.25, 0, 0.5]], "relaxed_in": "r²SCAN", "starting_structure": "a calculated one from the Alexandria database"}, "values": {"resistivity_300K_microohm_cm": 26, "resistivity_rise_300K_percent_per_K": 0.37, "resistivity_77K_microohm_cm": 4.0, "resistivity_of_8nm_wire_along_best_of_three_axes_300K_microohm_cm": 47, "current_weighted_mean_free_path_300K_nm": 8.1, "drude_lifetime_300K_fs": 10, "electronic_thermal_conductivity_by_wiedemann_franz_300K_W_per_m_K": 28, "plasma_energy_eV": 4.3, "root_mean_square_fermi_speed_1e6_m_per_s": 0.63, "states_of_both_spins_at_fermi_level_per_eV_per_atom": 0.34, "electron_phonon_coupling_lambda": 0.42, "transport_electron_phonon_coupling": 0.43, "phonon_energy_below_which_half_of_the_transport_coupling_lies_meV": 17, "phonon_energy_below_which_half_of_the_resistivity_at_77K_lies_meV": 13}, "ground_state": {"method": "r²SCAN", "program": "dft", "energy_above_hull_meV_per_atom": 30, "magnetic_order": "none"}, "notes_on_the_results": {"notes": ["The density of states is averaged over much less than 0.1 eV, and a mean over that range differs from it.", "In μΩ cm, the resistivity is 1207 times the transport coupling, λ_tr, over the square of the plasma energy in eV, times 0.95 for how fully 300 K excites the phonons, and times 0.99 for the rest: the current favours the states that scatter least, and the bands change within kT of the Fermi level. The rise with temperature and the value at 77 K are by Ziman's formula, which at 77 K lay 10 to 80% above the full Boltzmann equation in our tests.", "The mean free path isn't scaled to the converged plasma energy, and its convergence with the mesh for the Fermi surface wasn't checked. With an eighth of the points on the mesh for the Fermi surface, the resistivity comes out within 1%, and the wire's differs by 1%. The density of states on the mesh for the Fermi surface is 3% above the converged one, so λ is probably about as much too high. The figure that is given for the states at the Fermi level is the converged one, and not the mesh's. The phonons' own mesh wasn't refined."]}, "run_times": {"this_property": ["r²SCAN single point, 2 runs (17 atoms): 6 s (3×3×3 k-mesh) and 14 s (7×7×7 k-mesh) on 4 vCPUs (Intel Xeon).", "r²SCAN relaxation (17 atoms, 5×5×5 k-mesh, 2 steps): 6 s on 16 vCPUs (Intel Xeon).", "r²SCAN DFPT electron–phonon coupling with its ground state, Boltzmann resistivity and Eliashberg equations (17 atoms, 4×4×4 k-mesh, 2×2×2 q-mesh, 12×12×12 fine k- and q-mesh): 16 min on 60 vCPUs (Intel Xeon).", "Together these used 16 vCPU-hours."]}}